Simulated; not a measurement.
{"material": "AlN with B on 8.33% of the cation sites, as a (0001) film at -2% biaxial strain", "series": ["AlN with 4 X on cation sites, in a cell of 48 formula units, as a film at -2% strain: the element X changes", "AlN with n B on cation sites, in a cell of 48 formula units, as a film at -2% strain: the number n changes", "AlN with 4 B on cation sites, in a cell of 48 formula units, as a film: the strain changes", "Wurtzites with 4 B on cation sites, in a cell of 48 formula units, as a film at -2% strain: the host changes"], "method": "Plane-wave PAW DFT in our DFT code, with static nuclei, in a neutral periodic cell of 48 formula units, Al44B4N48. Structures were searched with the learned potential PET-MAD, which also proposed the steps, and relaxed on r²SCAN+rVV10's forces at the k-point (¼, ¼, ¼). Values in r²SCAN, PBEsol and LDA are each relaxed again in that functional, on its own lattice, and HSE06's are single points on the r²SCAN+rVV10 structures. Energies, gaps and charges are taken on four k-points that include Γ, after a search for lower electronic states, which also tries spin in the main method, and in the others if the gap is narrow. A gap is between the last filled and the first empty level there, a defect's included. The smooth cutoff is centred at 570 eV, or 510 eV in HSE06. The film is a bulk cell with no surfaces, whose plane is held at this strain from the same composition's stress-free wurtzite phase (positive is tensile). Its height is free. The cations are in one fixed quasi-random arrangement. Coordinations are Hoppe's effective ones, with their weighted bond lengths. The layered structure is the wurtzite's own cell, relaxed with each column's mean buckling held at zero, so it needn't be a minimum. Two cells' levels are lined up by the mean electrostatic potential at their N atoms. There is no vibrational, surface or interface energy.", "known_errors": ["The checks against measurements give mean differences, for r²SCAN+rVV10 unless another method is named. Our marks were set beforehand. A value's is in brackets, and changes between compositions or stresses have to be within 50% of their size, with 80% going the right way.", "The lattice constant a, against AlScN and GaScN films: 0.8% off on 13 values (mark 1%); the changes are 31% off; 9 of 9 go the right way. This met our marks.", "The ratio c/a, against AlScN, AlBN, GaScN and ZnMgO films: 0.9% off on 20 values (mark 1.5%); the changes are 33% off; 12 of 12 go the right way. This met our marks.", "The HSE06 gap, against AlScN, AlBN, AlYN and ZnMgO films: 12% off on 13 values (mark 10%); the changes are 39% off; 7 of 8 go the right way. This missed our marks.", "The dopant's share past which rock salt is lower than wurtzite, against where it first appears in films: 33% off on 4 values (mark 25%). This missed our marks. It's 49% against 35 to 40% in AlScN, 37% against 58% in ZnMgO, and 19% against 30% in AlCrN.", "Other dopants weren't checked, nor the effects of vacancies or strain.", "VASP's r²SCAN+rVV10 differs by 1% on 7 energies (of 339 meV per formula unit on average).", "In undoped crystals, on 33 energies (of 350 meV per formula unit on average), the differences from the RPA are 3% for r²SCAN+rVV10, 5% for r²SCAN, 9% for PBEsol, 6% for LDA and 4% for HSE06.", "A doped cell's stress-free phases are searched twice, the second time harder. So a lower form may remain.", "Another quasi-random arrangement of the dopants changed 36 energies between phases by 5% on average, and 27 meV per formula unit at most."], "energy_over_the_wurtzite_phase_meV_per_formula_unit": {"layered hexagonal (held flat)": {"r²SCAN+rVV10": 527.3, "r²SCAN": 521.0, "PBEsol": 502.0, "LDA": 521.4, "HSE06": 520.2, "methods_agree_on_the_sign": "yes"}}, "lowest_of_these": {"r²SCAN+rVV10": "wurtzite", "r²SCAN": "wurtzite", "PBEsol": "wurtzite", "LDA": "wurtzite", "HSE06": "wurtzite"}, "changes": {"from": "AlN with B on 8.33% of the cation sites, as a (0001) film at 0% biaxial strain", "the layered hexagonal (held flat) phase's energy over the wurtzite phase's, in meV per formula unit": {"r²SCAN+rVV10": 127.4, "r²SCAN": 120.9, "PBEsol": 128.4, "LDA": 135.8, "HSE06": 124.6, "methods_agree_on_the_sign": "yes"}, "the wurtzite phase's gap, in eV": {"r²SCAN+rVV10": 0.32, "r²SCAN": 0.32, "PBEsol": 0.3, "LDA": 0.26, "HSE06": 0.34, "methods_agree_on_the_sign": "yes"}, "the wurtzite phase's last filled and first empty levels, in eV": {"HSE06": [-0.2, 0.14]}}, "phases": {"wurtzite": {"search": "PET-MAD relaxed 17 starts, of which 17 kept this phase, and r²SCAN+rVV10 refined 1.", "r²SCAN+rVV10": {"a_A": 3.0, "c_A": 4.96, "c_over_a": 1.653, "mean_u": 0.3766, "least_and_most_buckling_of_a_column_A": [0.56, 0.72], "volume_per_cation_site_A3": 19.33, "by_element": {"Al": {"coordination": 4.0, "bond_A": 1.864, "bader_charge_e": 2.5}, "B": {"coordination": 3.9, "bond_A": 1.641, "bader_charge_e": 2.21}, "N": {"coordination": 3.8, "bond_A": 1.831, "bader_charge_e": -2.48}}, "mean_stress_in_the_plane_GPa": -11.0}, "r²SCAN": {"a_A": 3.003, "c_A": 4.966}, "PBEsol": {"a_A": 3.008, "c_A": 4.972}, "LDA": {"a_A": 2.985, "c_A": 4.933}, "gap_eV": {"r²SCAN+rVV10": 5.26, "r²SCAN": 5.27, "PBEsol": 4.46, "LDA": 4.71, "HSE06": 6.03}}, "layered hexagonal (held flat)": {"r²SCAN+rVV10": {"a_A": 3.0, "c_A": 4.79, "c_over_a": 1.596, "mean_u": 0.5, "least_and_most_buckling_of_a_column_A": [0.0, 0.0], "volume_per_cation_site_A3": 18.67, "by_element": {"Al": {"coordination": 3.3, "bond_A": 1.785, "bader_charge_e": 2.52}, "B": {"coordination": 3.0, "bond_A": 1.459, "bader_charge_e": 2.32}, "N": {"coordination": 3.0, "bond_A": 1.72, "bader_charge_e": -2.5}}, "mean_stress_in_the_plane_GPa": -38.9}, "r²SCAN": {"a_A": 3.003, "c_A": 4.854}, "PBEsol": {"a_A": 3.008, "c_A": 4.74}, "LDA": {"a_A": 2.985, "c_A": 4.678}, "gap_eV": {"r²SCAN+rVV10": 4.47, "r²SCAN": 4.47, "PBEsol": 3.75, "LDA": 4.03, "HSE06": 5.17}, "last_filled_and_first_empty_levels'_shifts_from_the_wurtzite_phase_eV": {"HSE06": [0.86, 0.0]}}}, "r²SCAN+rVV10_structure_of_the_wurtzite_phase": {"cell_A": [[9.0, 0.0, 0.0], [0.0, 10.392, 0.0], [0.0, 0.0, 9.921]], "fractional_positions": {"Al": "0.0006 0.9980 0.0007; 0.1681 0.2500 0.0004; 0.9989 0.1667 0.2503; 0.1724 0.4173 0.2544; 0.0052 0.0007 0.5010; 0.1727 0.2474 0.5012; 0.9997 0.1658 0.7518; 0.1732 0.4160 0.7444; 0.0013 0.4995 0.0010; 0.1690 0.7504 0.9999; 0.9970 0.6668 0.2508; 0.1716 0.9175 0.2558; 0.0067 0.5020 0.5013; 0.1740 0.7475 0.5020; 0.9991 0.6671 0.7517; 0.1709 0.9168 0.7442; 0.3341 0.9997 0.9989; 0.4986 0.2545 0.9932; 0.3371 0.1636 0.2534; 0.4980 0.4233 0.2525; 0.4940 0.2533 0.5045; 0.3356 0.1691 0.7453; 0.3350 0.4990 0.9925; 0.5017 0.7488 0.0040; 0.3379 0.6607 0.2543; 0.5000 0.9141 0.2552; 0.4965 0.7474 0.4952; 0.3389 0.6599 0.7449; 0.4978 0.9165 0.7443; 0.6647 0.0002 0.0004; 0.8327 0.2513 0.0016; 0.6650 0.1697 0.2503; 0.8306 0.4237 0.2517; 0.6597 0.0033 0.5010; 0.8333 0.2524 0.5012; 0.6645 0.1727 0.7512; 0.8279 0.4174 0.7503; 0.6618 0.5021 0.9985; 0.8287 0.7477 0.0050; 0.8284 0.9130 0.2519; 0.6569 0.5021 0.4982; 0.8302 0.7490 0.4952; 0.6617 0.6622 0.7497; 0.8304 0.9150 0.7498", "B": "0.3350 0.9993 0.5014; 0.4993 0.4174 0.7411; 0.3389 0.4955 0.5012; 0.6649 0.6667 0.2510", "N": "0.9995 0.9957 0.1915; 0.1693 0.2489 0.1914; 0.0015 0.1692 0.4385; 0.1884 0.4224 0.4480; 0.9992 0.9981 0.6890; 0.1658 0.2484 0.6878; 0.9996 0.1662 0.9412; 0.1668 0.4162 0.9341; 0.0033 0.4991 0.1910; 0.1701 0.7500 0.1917; 0.0030 0.6702 0.4384; 0.1875 0.9227 0.4474; 0.9998 0.4998 0.6895; 0.1695 0.7464 0.6895; 0.9988 0.6680 0.9420; 0.1682 0.9170 0.9345; 0.3364 0.9980 0.1860; 0.4998 0.2562 0.1859; 0.3359 0.1474 0.4461; 0.4795 0.4230 0.4418; 0.3355 0.0028 0.6685; 0.4998 0.2695 0.6941; 0.3336 0.1655 0.9346; 0.4991 0.4188 0.9146; 0.3338 0.4995 0.1805; 0.5165 0.7414 0.1986; 0.3341 0.6439 0.4466; 0.4805 0.9229 0.4457; 0.3514 0.4899 0.6764; 0.5013 0.7494 0.6829; 0.3352 0.6668 0.9355; 0.4991 0.9150 0.9354; 0.6643 0.0011 0.1905; 0.8320 0.2544 0.1902; 0.6628 0.1720 0.4395; 0.8325 0.4212 0.4410; 0.6646 0.0044 0.6891; 0.8340 0.2507 0.6892; 0.6663 0.1675 0.9393; 0.8311 0.4186 0.9402; 0.6637 0.5186 0.1943; 0.8140 0.7401 0.1967; 0.6640 0.6678 0.4187; 0.8315 0.9193 0.4402; 0.6475 0.4914 0.6903; 0.8290 0.7460 0.6852; 0.6652 0.6670 0.9360; 0.8321 0.9148 0.9403"}}, "run_times": ["one phase's search with PET-MAD, and its r²SCAN+rVV10 relaxations in our DFT code (96 atoms): 126 s on 4 vCPUs (AMD EPYC).", "one phase's search with PET-MAD, and its r²SCAN+rVV10 relaxations in our DFT code (96 atoms): 102 s on 8 vCPUs (AMD EPYC).", "one phase's r²SCAN+rVV10 relaxations in our DFT code as a clamped film, with starts and steps from PET-MAD (96 atoms): 159 s on 4 vCPUs (AMD EPYC).", "one route's r²SCAN+rVV10 relaxations and elastic bands in our DFT code, with starts and steps from PET-MAD (96 atoms): 658 s on 8 vCPUs (AMD EPYC).", "r²SCAN+rVV10 single points in our DFT code, with a search for lower electronic states and Bader charges (96 atoms): 176 s on 16 vCPUs (AMD EPYC).", "the phases, bands and saddle relaxed again in r²SCAN, in our DFT code, with steps from PET-MAD (96 atoms): 626 s on 8 vCPUs (AMD EPYC).", "r²SCAN single points in our DFT code, with a search for lower electronic states (96 atoms): 43 s on 16 vCPUs (AMD EPYC).", "the phases, bands and saddle relaxed again in PBEsol, in our DFT code, with steps from PET-MAD (96 atoms): 428 s on 8 vCPUs (AMD EPYC).", "PBEsol single points in our DFT code, with a search for lower electronic states (96 atoms): 27 s on 16 vCPUs (AMD EPYC).", "the phases, bands and saddle relaxed again in LDA, in our DFT code, with steps from PET-MAD (96 atoms): 530 s on 8 vCPUs (AMD EPYC).", "LDA single points in our DFT code, with a search for lower electronic states (96 atoms): 18 s on 16 vCPUs (AMD EPYC).", "HSE06 single points in our DFT code, with a search for lower electronic states (96 atoms): 24 s on one H200."]}